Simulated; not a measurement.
{"formula": "Sc3SnS6", "space_group": "R-3", "property": "orbital make-up of the electronic states", "method": {"name": "r²SCAN, with Löwdin's projections of the states", "program": "our DFT code", "known_error": "In our tests on 61 crystals, our DFT code and VASP agreed within 0.05 eV on a centre and 1 point on a share nine times in ten, but another choice of orbitals often changes a share by 10 to 60% of itself, and typically moves a centre by 0.1 eV, or by 0.3 for an early metal's d and 0.7 for a metal's p."}, "notes": ["Our DFT code projects the states on free atoms' orbitals, made orthogonal by Löwdin's method, and our own script averages over energy, so counts and shares are approximate.", "A shell's centre is the mean energy of the middle 80% of its filled states, over all its element's atoms, and its marks are the means around their 10% and 90% points. Its count includes its share of the bonds, so a formally empty shell has one too.", "Energies are from the valence-band top, and states are counted down to −17 eV. A shell may have gaps between its marks, so its centre is a mean and needn't be a level. Weight in a distant band can pull a mark far out, and the centre too.", "The shares of the highest filled and the lowest empty state are means over any states that are degenerate with them. Those within 0.3 eV can differ, since a flatter band nearby can outweigh that state.", "The rest of the states lies in shells that aren't named, such as most elements' outer s, or in no orbital, as between the atoms. Most metals' empty p shells aren't projected on, so their neighbours' counts and shares take in part of that weight.", "The d shell of Sc is wide enough to take in part of the neighbours' states, so its weight in the filled states can be too high.", "These states are calculated without spin–orbit coupling, which would split Sn 5p."], "caution": "The crystal's structure or ground state is in some doubt; see the notes after the results.", "values": {"filled_shells": {"Sc 3d": {"electrons_per_atom": 1.6, "centre_eV": null, "lower_mark_eV": null, "upper_mark_eV": -1.6}, "Sn 5s": {"electrons_per_atom": 1.5, "centre_eV": -6.82, "lower_mark_eV": -13.7, "upper_mark_eV": -0.3}, "Sn 5p": {"electrons_per_atom": 1.8, "centre_eV": null, "lower_mark_eV": null, "upper_mark_eV": -2.8}, "S 3p": {"electrons_per_atom": 4.8, "centre_eV": -3.35, "lower_mark_eV": -5.3, "upper_mark_eV": -1.9}}, "shares_within_0.3_eV_of_the_valence_band_top_percent": {"S 3p": 42, "Sn 5s": 28, "Sc 3d": 25, "Sn 5p": 1, "the rest": 4}, "shares_within_0.3_eV_of_the_conduction_band_bottom_percent": {"Sc 3d": 44, "S 3p": 25, "Sn 5s": 23, "Sn 5p": 2, "the rest": 6}, "shares_of_the_highest_filled_state_percent": {"S 3p": 47, "Sn 5s": 30, "Sc 3d": 17, "the rest": 6}, "shares_of_the_lowest_empty_state_percent": {"Sc 3d": 44, "Sn 5s": 27, "S 3p": 23, "the rest": 7}}, "structure": {"cell": {"a": 10.89, "c": 13.072}, "sites": [["Sc", "18f", 0.0519, 0.269, 0.2084], ["Sn", "3a", 0, 0, 0], ["Sn", "3b", 0, 0, 0.5], ["S", "18f", 0.0163, 0.2283, 0.3982], ["S", "18f", 0.0321, 0.1905, 0.8737]], "relaxed_in": "r²SCAN", "starting_structure": "a calculated one from the Alexandria database"}, "ground_state": {"method": "r²SCAN", "program": "our DFT code", "energy_above_hull_meV_per_atom": 108, "magnetic_order": "none"}, "notes_on_the_results": {"notes": ["Part of Sc 3d lies far down, among the s bands, which pull its lower mark down to −10.0 eV, and can pull its centre too, which comes out at −3.60 eV, so neither is given as a value.", "Part of Sn 5p lies far down, among the s bands, which pull its lower mark down to −13.5 eV, and can pull its centre too, which comes out at −6.77 eV, so neither is given as a value.", "The remaining notes are on the crystal's structure and ground state.", "In r²SCAN, a gap as narrow as this crystal's is often half the real one, or less."]}, "run_times": {"this_property": ["Our DFT code, r²SCAN single point with density of states (20 atoms, 4×4×4 k-mesh, 8×8×8 k-mesh for the density of states): 36 s on 16 vCPUs (AMD EPYC)."]}}